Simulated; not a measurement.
{"formula": "Rb2Tl2CdBr6", "space_group": "C2/m", "property": "electric field gradients and quadrupole couplings", "method": {"name": "r²SCAN+rVV10", "program": "dft", "known_error": "In our tests on 74 crystals, 83 quadrupole couplings of various elements lay typically 10% from the measured ones, and within 25% four times in five, though small ones can be far off."}, "notes": ["The gradients are for atoms at rest. Vzz is the tensor's principal value of largest size. A coupling is the size of eQVzz/h, for the isotope's tabulated quadrupole moment Q (Stone, IAEA, INDC(NDS)-0833, 2021). A site's number counts its element's sites in the structure's order.", "Spin–orbit coupling is left out, which can move the gradients at and beside Tl. In our tests it moved some heavy elements' by next to nothing, and Bi's in Bi₂Se₃ by over half.", "We haven't compared a gradient at Tl with measurement, so the known error doesn't cover it.", "The remaining notes are on the crystal's structure and ground state.", "Without spin–orbit coupling, the gap in r²SCAN+rVV10 of a halide of Tl or Pb is typically about 10% too narrow.", "With spin–orbit coupling a gap in r²SCAN+rVV10 is usually too narrow, so it needn't be nearer the real one than the gap without."], "caution": "Some of these results are doubtful; see the notes after them.", "structure": {"cell": {"a": 8.452, "b": 13.449, "c": 7.582, "beta": 110.38}, "sites": [["Rb", "4g", 0, 0.3431, 0], ["Tl", "4h", 0, 0.1848, 0.5], ["Cd", "2a", 0, 0, 0], ["Br", "4i", 0.1867, 0, 0.7584], ["Br", "8j", 0.2175, 0.1443, 0.2269]], "relaxed_in": "r²SCAN+rVV10", "starting_structure": "a calculated one from the Alexandria database"}, "values": {"sites": {"Rb": {"Vzz_1e21_V_per_m2": 2.47, "asymmetry": 0.91, "isotope": "87Rb", "quadrupole_coupling_size_MHz": 7.98, "highest_NQR_line_MHz": 4.51}, "Tl": {"Vzz_1e21_V_per_m2": 4.73, "asymmetry": 0.48}, "Cd": {"Vzz_1e21_V_per_m2": 0.59, "asymmetry": 0.76}, "Br1": {"Vzz_1e21_V_per_m2": 8.56, "asymmetry": 0.55, "Vzz_axis": "towards a neighbouring Cd", "isotope": "79Br", "quadrupole_coupling_size_MHz": 63.9, "highest_NQR_line_MHz": 33.5}, "Br2": {"Vzz_1e21_V_per_m2": 14.9, "asymmetry": 0.55, "Vzz_axis": "towards a neighbouring Cd", "isotope": "79Br", "quadrupole_coupling_size_MHz": 111, "highest_NQR_line_MHz": 58.2}}}, "ground_state": {"method": "r²SCAN+rVV10", "program": "dft", "energy_above_hull_meV_per_atom": 62, "magnetic_order": "none"}, "notes_on_the_results": {"notes": ["By Löwdin's projections, Br1's p orbital along the axis of Vzz holds 1.85 electrons, and the two across it 1.86 each on average; Br2's p orbital along the axis of Vzz holds 1.80 electrons, and the two across it 1.90 each on average. These counts move charge from anions to cations, so they compare only between sites with like neighbours, and to about 0.03 electron. In our tests an imbalance of under 0.2 electron followed the gradient poorly.", "Where the asymmetry is near 1, Vzz's sign and axis say little."]}, "run_times": {"this_property": ["r²SCAN+rVV10 single point with electric field gradients (11 atoms, 96 k-points): 11 s on 16 vCPUs (Intel Xeon).", "r²SCAN+rVV10 single point (11 atoms, 96 k-points): 12 s on 16 vCPUs (Intel Xeon).", "Together these used 6.1 vCPU-minutes."]}}